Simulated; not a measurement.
{"formula": "BaYCuSe3", "space_group": "Cmcm", "property": "point defect", "of": {"defect": "Co on Cu's site"}, "method": {"name": "DD-RSH-CAM supercell at one k-point, with the atoms held where r²SCAN+rVV10 left them after a search in PBEsol, and corrected for its size", "program": "VASP 6.6.1, with our DFT code for the band gap and the permittivities, and pydefect 0.10.1 for the correction", "known_error": "Only four levels of V to Ni in semiconductors were checked, which were 0.5 eV from measured ones on average and up to 1.2."}, "notes": ["Charges from +4 to −2 were calculated, in a supercell of 60 atoms whose images lie 10.6 Å apart. There, at one mean-value k-point, away from Γ, VASP relaxed 37 defect structures with PBEsol, and then, with r²SCAN+rVV10, the best at each charge that the defect held. A relaxation stops, often at its first step in the second functional, once it is predicted to gain under 4 meV more in the first or 8 meV in the second, and that gain is counted. One that runs out of steps may have up to 50 meV left. The size correction (after Kumagai and Oba) uses a static permittivity of 12.4 to 15.9 by axis.", "Where Co has a partly filled d or f shell, its levels are less sure, since its structures and spins come from semilocal functionals, and a hybrid too can misplace such a shell.", "Only the nearest neighbours are listed, so longer bonds may be left out.", "The remaining notes are on the crystal's structure and ground state.", "r²SCAN+rVV10 puts Cu's and Ag's filled d levels too high, so such a compound's gap is typically 0.6 to 1.1 eV too narrow, and can close."], "caution": "Some of these results are doubtful; see the notes after them.", "structure": {"cell": {"a": 4.148, "b": 13.908, "c": 10.591}, "sites": [["Ba", "4c", 0, 0.2538, 0.25], ["Y", "4a", 0, 0, 0], ["Cu", "4c", 0, 0.533, 0.25], ["Se", "4c", 0, 0.9321, 0.25], ["Se", "8f", 0, 0.3648, 0.5616]], "relaxed_in": "r²SCAN+rVV10", "starting_structure": "a calculated one from the Materials Project"}, "values": {"host_band_gap_eV": 2.17, "stable_charges": [1, 0], "further_charges_may_be_stable": true, "transition_levels": [{"charges": "+1/0", "above_valence_band_eV": null, "below_conduction_band_eV": null}]}, "ground_state": {"method": "r²SCAN+rVV10", "program": "our DFT code", "energy_above_hull_meV_per_atom": 0, "magnetic_order": "none"}, "notes_on_the_results": {"notes": ["VASP then ran DD-RSH-CAM on four of the defect's structures and on the perfect cell, with the atoms held. Those are the states that were stable in r²SCAN or might become so, with any other spin that lay lowest in PBEsol but that neither of the two could hold, and the hybrid hasn't tested any other charge. The valence-band top is the perfect cell's highest level, moved by r²SCAN's step from its k-point to the true top, and the gap of 2.2 eV is DD-RSH-CAM's by our DFT code. DD-RSH-CAM's share of exact exchange falls from 100% at short range to 15% at long range, which is the inverse of the crystal's electronic permittivity, and is half way between at 0.4 Å. In our tests DD-RSH-CAM gives Cu₂O its measured gap, but makes those of CuCl, CuBr and CuI 0.5 to 0.8 eV too wide.", "As the Fermi level rises through the gap, the defect's charge goes from +1 to 0. (+1/0) isn't settled: at a charge of 0, a further electron may well be held like the one before it, but this method can't show by how much. It isn't known whether the defect can turn negative.", "Counting from the valence-band top, the study from r²SCAN+rVV10's energies, in HSE06's gap of 1.8 eV, has (+1/0) at 0.90 eV. That puts (+1/0) 0.87 eV below HSE06's conduction-band bottom.", "At a charge of +1, with three unpaired electrons and 97% of the atoms' spin on one Co, it has 4 Se at 2.43 Å, where Cu had 4 Se at 2.45 to 2.50 Å.", "In DD-RSH-CAM some of the charge is in a band at a charge of +4 and +2, so those are left out.", "These further numbers aren't settled. By DD-RSH-CAM's own states, at +4, +2, +1 and 0, (+1/0) lies 0.17 eV inside the conduction band."]}, "run_times": {"this_property": ["Our DFT code, r²SCAN DFPT permittivity and Born charges with their ground state (12 atoms, 96 k-points, further k-points of its own for the field's response): 43 s on 16 vCPUs (AMD EPYC).", "Our DFT code, RPA@r²SCAN dielectric matrix at one q-point with its ground state (12 atoms, 3 k-points, 1,274 empty bands, 150 eV screening cutoff): 39 s on 16 vCPUs (AMD EPYC).", "Our DFT code, DD-RSH-CAM single point (12 atoms, 81 k-points): 3.8 min on 16 vCPUs (AMD EPYC).", "Our DFT code, DD-RSH-CAM's screened stand-in single point with band energies (12 atoms, 81 k-points, bands at 2 k-points): 3.6 min on 16 vCPUs (AMD EPYC).", "Our DFT code, r²SCAN single point, 2 runs (12 atoms): 16 s (144 k-points) and 19 s (48 k-points) on 4 vCPUs (AMD EPYC).", "Our DFT code, r²SCAN single point with band energies, 2 runs (12 atoms, 48 k-points): 17 s (bands at 8 k-points) and 29 s (bands at 52 k-points) on 4 vCPUs (AMD EPYC).", "Our DFT code, HSE06 single point with band energies (12 atoms, 81 k-points, bands at 2 k-points): 4.0 min on 16 vCPUs (AMD EPYC).", "Our DFT code, r²SCAN single point with band energies (12 atoms, 96 k-points, bands at 4 k-points): 18 s on 4 vCPUs (AMD EPYC).", "Our DFT code, r²SCAN DFPT Γ-point phonons, permittivity and Born charges with their ground state (12 atoms, 96 k-points, further k-points of its own for the field's response): 79 s on 16 vCPUs (AMD EPYC).", "pydefect, finite-size charge corrections, 40 runs: 2 to 3 s each on 4 vCPUs (AMD EPYC), summing to 98 s.", "Its runs, timed or not, include those on the perfect crystal, and the semilocal search for the defect's structures."]}}